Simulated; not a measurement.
{"formula": "La2CuZn5", "space_group": "Cmcm", "property": "optical response and colour of a metal", "method": {"name": "r²SCAN", "program": "dft", "known_error": "In our tests on 21 metals, its reflectance near 633 nm missed the measured one by 4 percentage points in the median, but by 19 to 28 in copper, TiN and AuAl₂, and in an earlier test by 38 in VN."}, "notes": ["The spectrum is that of independent particles, without local fields or spin–orbit coupling. The free electrons' damping isn't calculated, but taken as 0.1 eV. The transitions between bands are smeared by 0.1 eV, and their lifetimes, which would smooth peaks and dips, are left out.", "A reflectance is a flat surface's at normal incidence, and the colour is that of its mirror reflection in daylight. They and ε are means over polarisations. The film is free-standing and has that mean ε, and the sunlight is AM1.5G. The sphere is far smaller than the wavelength, and a value for a range is a mean over photon energy.", "r²SCAN misplaces the f levels of La, so the transitions from or to them are unreliable.", "The lowest plasmon is taken as the first energy at which ε₁ rises through zero with an ε₂ under 2, or under 5 if that zero is sharp. The strongest peak of energy loss can lie far higher. Over 8 eV ε₁ often grazes zero, so the plasmon can be many eV wide, and another zero could have counted. Its energy hasn't been tested against measurement."], "structure": {"cell": {"a": 4.399, "b": 16.382, "c": 8.972}, "sites": [["La", "4a", 0, 0, 0], ["La", "4c", 0, 0.2012, 0.25], ["Cu", "4c", 0, 0.558, 0.25], ["Zn", "4c", 0, 0.4055, 0.25], ["Zn", "8f", 0, 0.1841, 0.6097], ["Zn", "8f", 0, 0.3494, 0.5191]], "relaxed_in": "r²SCAN", "starting_structure": "a calculated one from the Alexandria database"}, "values": {"unscreened_plasma_energy_of_free_electrons_eV": 3.22, "least_unscreened_plasma_energy_over_polarisations_eV": 2.49, "polarisation_of_plasmon_and_onset": "along a", "lowest_plasmon_eV": 12.4, "interband_onset_eV": null, "reflectance_percent": {"450 nm": 57, "550 nm": 59, "633 nm": 60, "650 nm": 61}, "permittivity_at_633_nm": {"ε1": -7.3, "ε2": 16}, "interband_ε2": {"0.5 eV": 103, "0.75 eV": 73, "1 eV": 46, "1.25 eV": 35, "1.5 eV": 23, "2 eV": 16, "3 eV": 9.4, "5 eV": 7.8}, "plasmonic_quality_−ε1/ε2_at_633_nm": 0.44, "colour_CIELAB": {"L*": 81, "a*": 0, "b*": 2, "C*": 2}, "sunlight_absorbed_by_an_opaque_piece_percent": 34, "daylight_through_a_10_nm_film_percent": 27, "width_of_hyperbolic_range_eV": 0.0, "absorption_of_a_small_sphere_in_water_um2_per_um3": {"400 to 700 nm": 20, "700 to 1350 nm": 4.5}, "mean_interband_ε2_from_800_to_2500_nm": 53}, "ground_state": {"method": "r²SCAN", "program": "dft", "energy_above_hull_meV_per_atom": 49, "magnetic_order": "none"}, "notes_on_the_results": {"notes": ["The free electrons' plasma energy is 3.22 eV (3.8 along a, 2.5 along b and 3.2 along c). The plasmon is given for light polarised along a, where the crystal conducts best. That polarisation's ε₁ first rises through zero at 3.70 eV, but with an ε₂ of 7.0 that is too damped to count as a plasmon. The lowest zero that is sharp, or has little loss, is the plasmon at 12.40 eV.", "Up to 8 eV, the mean ε₂ of the transitions between bands has a local peak of 8.9 at 4.3 eV. For light polarised along a, the ε₂ of the transitions between bands is already over 1 at 0.3 eV, the lowest energy that is looked at, so no onset is given. A clear window, in which it stays under 1 just above the plasmon, is looked for only where the plasmon lies under 5 eV.", "At 633 nm, depending on the polarisation, it reflects 60% along a, 65% along b and 56% along c, a contrast of 8 points by the unrounded values.", "Between 0.5 and 5 eV, a small sphere of it in water absorbs with its most prominent peak at 3.76 eV, where its cross-section for each volume is 56 μm² per μm³ and ε is −2.6 + 5.5i for the polarisation that absorbs most. By 5 eV that cross-section has risen further, to 68. The sphere's plasmon needs ε₁ near −3.5 and a small ε₂.", "From 3.71 eV to 4.21 eV, ε₁ is negative for one polarisation and positive for another, and that is the widest of several such stretches. But to count as hyperbolic it has to be larger in size than ε₂ in both, and no such range is 0.05 eV wide. Within that stretch it comes nearest at 3.94 eV, where ε is 2.2 + 8.2i along a, −1.4 + 5.2i along b and −0.30 + 7.4i along c."]}, "run_times": {"this_property": ["r²SCAN single point with independent-particle optics (16 atoms, 192 k-points, 96-point k-mesh for the optics, 245 bands, k·p interpolation between the k-points): 3.4 min on 4 vCPUs (AMD EPYC)."]}}